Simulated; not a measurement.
{"material": "amorphous Zr₀.₆Hf₀.₄O₂ on SiGe", "family": "amorphous insulators on silicon, germanium and other cubic channels", "design": {"channel": "SiGe", "host": "Zr", "guest": "Hf", "share": 0.4, "nitrogen": 0}, "what": "one periodic stack of amorphous Zr₀.₆Hf₀.₄O₂ and SiGe(001), with two interfaces", "formula": "Hf16Zr24Ge44O96Si44", "method": "A stack is periodic, with two abrupt interfaces on SiGe(001), and has no native oxide, interlayer, hydrogen or fixed charge. The insulator has just enough extra anions to take the electrons of the faces' cut bonds. The channel is an unstrained, ordered cell of eight atoms, and not a random alloy. The insulator was melted and quenched between the faces by the learned potential PET-MAD, with every mass set to 25 u, under restraints that keep the channel whole, its back bonds free of anions, the anions apart and the film unpolarised. Then r²SCAN relaxed it for up to about eight steps at one k-point, with the channel's inner planes held, and lined up the two sides by the potentials at their atoms. The insulator's edges are medians over 6 cells of the glass alone, which PET-MAD quenched and r²SCAN relaxed. They are from PBE0 with 1/ε∞ of exact exchange, in one snapshot of PET-MAD's zero-point and 300 K vibrations. The channel's edges are HSE06's at r²SCAN's lattice, with the valence edge raised as spin–orbit coupling raises r²SCAN's. The code is our DFT code, but for the channel's lattice and spin–orbit shift and the glass's ε∞, which are VASP's.", "check_against_measurements": {"summary": "This method failed its check, against internal photoemission from one group on 12 channels and photoemission from seven groups on silicon. Between channels, a change in the insulator's conduction edge over the channel's valence edge was 0.68 eV off (root mean square), where 0.5 was allowed and predicting no change gives 0.70. A change of insulator was 0.69 eV off for electrons, against 0.64, and 0.87 for holes, against 0.92. Without silica, both were about twice as far off as predicting no change. Against internal photoemission, the conduction edges of insulators other than silica lay 0.5 eV too low on silicon, on average, and 0.5 eV too high on germanium. Barriers for holes were 0.7 eV too high on average, and Al₂O₃'s and HfO₂'s on silicon 0.9 to 2.3 eV too high. Nine of the alloy channels weren't compared, SiGe among them. The channel's gap, which the barrier for electrons subtracts, is unchecked, as are the density, the permittivity and the bonds.", "properties": {}}, "caveats": ["The potential feels no long-range field, and it sets where the ions near the interface end up, and so the interface's dipole. Melting eight pairs again in r²SCAN moved their mean barriers by up to 0.7 eV, and the standard errors leave that out.", "A stack has a gap if r²SCAN gives it over 0.3 eV at its one k-point. The others are averaged in, and the mean is unsound if they are the majority.", "By our own rule, a cell is partly crystallised if its cations' strongest Bragg peak is over half a perfect crystal's. Glassy ones have 0.15 to 0.4 of it, and some lie between.", "The hybrid's gaps of these glasses can miss those of real films by about 2 eV either way. Silica's is 9.9 eV against a measured 8.9 (Afanas'ev and Stesmans, 2000)."], "this_stack": {"electron_barrier_ev": 1.167, "hole_barrier_ev": 3.587, "r2scan_gap_at_one_k_point_ev": 1.031}, "mean_of_all_stacks": {"electron_barrier_ev": 1.736, "hole_barrier_ev": 3.017, "percent_with_a_gap": 70.0}, "partly_crystallised": false, "strongest_bragg_peak_of_the_cations": 0.215, "mean_atom_of_the_channel_faces": {"bonds_to_insulator_anions": 2.0, "bonds_to_insulator_cations": 0.0, "bonds_along_the_face": 0.0, "share_with_under_four_bonds": 0.062}, "largest_force_left_ev_angstrom": 0.041, "quench_ps": 14.4, "structure_from_learned_potential": {"lattice_angstrom": [[11.106, 0.0, 0.0], [0.0, 11.106, 0.0], [0.0, 0.0, 31.094]], "sites_fractional": [["Si", 0.9732, 0.9796, 0.4452], ["Ge", 0.2782, 0.2742, 0.4433], ["Si", 0.99, 0.4841, 0.443], ["Ge", 0.2666, 0.768, 0.4516], ["Si", 0.4748, 0.9825, 0.4505], ["Ge", 0.786, 0.2756, 0.4431], ["Si", 0.4885, 0.4808, 0.4523], ["Ge", 0.7638, 0.7706, 0.4443], ["Si", 0.1256, 0.3767, 0.4001], ["Ge", 0.3846, 0.1224, 0.4018], ["Si", 0.1201, 0.8737, 0.4045], ["Ge", 0.3861, 0.6246, 0.4063], ["Si", 0.6236, 0.3786, 0.4043], ["Ge", 0.8857, 0.1252, 0.3992], ["Si", 0.6149, 0.8805, 0.4035], ["Ge", 0.8798, 0.6254, 0.4013], ["Si", 0.008, 0.2503, 0.3559], ["Ge", 0.2454, 0.0012, 0.3589], ["Si", 0.0052, 0.7494, 0.3577], ["Ge", 0.2515, 0.5071, 0.3586], ["Si", 0.5074, 0.2502, 0.3581], ["Ge", 0.744, 0.0031, 0.3581], ["Si", 0.503, 0.75, 0.3586], ["Ge", 0.7455, 0.5028, 0.358], ["Si", 0.1223, 0.125, 0.3125], ["Ge", 0.3778, 0.375, 0.3125], ["Si", 0.1223, 0.625, 0.3125], ["Ge", 0.3778, 0.875, 0.3125], ["Si", 0.6223, 0.125, 0.3125], ["Ge", 0.8778, 0.375, 0.3125], ["Si", 0.6223, 0.625, 0.3125], ["Ge", 0.8778, 0.875, 0.3125], ["Si", 0.0027, 0.0, 0.2679], ["Ge", 0.2472, 0.25, 0.2679], ["Si", 0.0027, 0.5, 0.2679], ["Ge", 0.2472, 0.75, 0.2679], ["Si", 0.5027, 0.0, 0.2679], ["Ge", 0.7472, 0.25, 0.2679], ["Si", 0.5027, 0.5, 0.2679], ["Ge", 0.7472, 0.75, 0.2679], ["Si", 0.1223, 0.375, 0.2232], ["Ge", 0.3778, 0.125, 0.2232], ["Si", 0.1223, 0.875, 0.2232], ["Ge", 0.3778, 0.625, 0.2232], ["Si", 0.6223, 0.375, 0.2232], ["Ge", 0.8778, 0.125, 0.2232], ["Si", 0.6223, 0.875, 0.2232], ["Ge", 0.8778, 0.625, 0.2232], ["Si", 0.0027, 0.25, 0.1786], ["Ge", 0.2472, 0.0, 0.1786], ["Si", 0.0027, 0.75, 0.1786], ["Ge", 0.2472, 0.5, 0.1786], ["Si", 0.5027, 0.25, 0.1786], ["Ge", 0.7472, 0.0, 0.1786], ["Si", 0.5027, 0.75, 0.1786], ["Ge", 0.7472, 0.5, 0.1786], ["Si", 0.1223, 0.125, 0.1339], ["Ge", 0.3778, 0.375, 0.1339], ["Si", 0.1223, 0.625, 0.1339], ["Ge", 0.3778, 0.875, 0.1339], ["Si", 0.6223, 0.125, 0.1339], ["Ge", 0.8778, 0.375, 0.1339], ["Si", 0.6223, 0.625, 0.1339], ["Ge", 0.8778, 0.875, 0.1339], ["Si", 0.0043, 0.9971, 0.0873], ["Ge", 0.2515, 0.2447, 0.0874], ["Si", 0.0104, 0.4949, 0.0911], ["Ge", 0.2458, 0.7469, 0.0897], ["Si", 0.5069, 0.0, 0.0868], ["Ge", 0.7526, 0.2464, 0.0909], ["Si", 0.5037, 0.5009, 0.0888], ["Ge", 0.7463, 0.7514, 0.0863], ["Si", 0.1286, 0.3742, 0.0448], ["Ge", 0.3957, 0.137, 0.0402], ["Si", 0.1174, 0.8608, 0.0426], ["Ge", 0.3656, 0.6137, 0.0456], ["Si", 0.6365, 0.3785, 0.0475], ["Ge", 0.8849, 0.1308, 0.0446], ["Si", 0.6182, 0.8726, 0.0383], ["Ge", 0.902, 0.6335, 0.048], ["Si", 0.9928, 0.2709, 0.9985], ["Ge", 0.2781, 0.9725, 0.005], ["Si", 0.0628, 0.7351, 0.9807], ["Ge", 0.2381, 0.4968, 0.9918], ["Si", 0.544, 0.2582, 0.9949], ["Ge", 0.7361, 0.0336, 0.9985], ["Si", 0.4724, 0.7447, 0.9991], ["Ge", 0.7942, 0.4822, 0.006], ["Zr", 0.7079, 0.3674, 0.6041], ["Zr", 0.5406, 0.9113, 0.7791], ["Hf", 0.2819, 0.8632, 0.9116], ["O", 0.6962, 0.0366, 0.5806], ["Zr", 0.7876, 0.8803, 0.7133], ["O", 0.7204, 0.7675, 0.5849], ["O", 0.1569, 0.2456, 0.7328], ["O", 0.6795, 0.8712, 0.8357], ["O", 0.5317, 0.5896, 0.7138], ["O", 0.6243, 0.1439, 0.9793], ["O", 0.9084, 0.5527, 0.8835], ["O", 0.3754, 0.2424, 0.6618], ["O", 0.5448, 0.2727, 0.7305], ["Hf", 0.1428, 0.1262, 0.9091], ["Hf", 0.6377, 0.6317, 0.5411], ["Hf", 0.5626, 0.8068, 0.8819], ["Zr", 0.5019, 0.5972, 0.6458], ["O", 0.2165, 0.6531, 0.5841], ["O", 0.216, 0.009, 0.6844], ["O", 0.1036, 0.5995, 0.9924], ["Zr", 0.3178, 0.3493, 0.8715], ["O", 0.4569, 0.5494, 0.7922], ["Zr", 0.8998, 0.5796, 0.6802], ["O", 0.0126, 0.7291, 0.8104], ["Zr", 0.8245, 0.7847, 0.8078], ["O", 0.4762, 0.2807, 0.8406], ["O", 0.9103, 0.0134, 0.7251], ["O", 0.3276, 0.5803, 0.6655], ["Zr", 0.7072, 0.3527, 0.7114], ["O", 0.59, 0.2768, 0.5675], ["O", 0.7529, 0.2062, 0.4925], ["O", 0.8266, 0.2477, 0.7344], ["O", 0.712, 0.7252, 0.494], ["O", 0.0673, 0.5571, 0.4779], ["Hf", 0.1649, 0.6818, 0.6478], ["Zr", 0.8356, 0.1199, 0.7819], ["Zr", 0.6345, 0.5965, 0.7675], ["O", 0.0241, 0.045, 0.488], ["O", 0.0508, 0.8335, 0.6473], ["O", 0.231, 0.6487, 0.7832], ["O", 0.2365, 0.763, 0.7056], ["O", 0.4664, 0.0185, 0.7226], ["Zr", 0.346, 0.6399, 0.8438], ["O", 0.3432, 0.4331, 0.7334], ["O", 0.6814, 0.4061, 0.8837], ["O", 0.9122, 0.7752, 0.7435], ["O", 0.5237, 0.6528, 0.9637], ["O", 0.8643, 0.4167, 0.6497], ["Zr", 0.2532, 0.3402, 0.6899], ["O", 0.2059, 0.9632, 0.5621], ["O", 0.8889, 0.366, 0.9834], ["O", 0.1442, 0.7872, 0.9426], ["O", 0.1333, 0.4, 0.649], ["Hf", 0.5736, 0.5054, 0.9233], ["Zr", 0.3125, 0.8074, 0.5628], ["O", 0.0629, 0.2129, 0.9578], ["O", 0.8936, 0.3861, 0.4613], ["O", 0.8168, 0.7339, 0.6653], ["O", 0.9372, 0.9666, 0.5982], ["O", 0.828, 0.0245, 0.9528], ["O", 0.0409, 0.4438, 0.5598], ["O", 0.6832, 0.7757, 0.7567], ["O", 0.0094, 0.4551, 0.8106], ["O", 0.1857, 0.7563, 0.8603], ["Zr", 0.1198, 0.9903, 0.6265], ["O", 0.1322, 0.2657, 0.8648], ["O", 0.0669, 0.6119, 0.7044], ["O", 0.2112, 0.9851, 0.868], ["O", 0.8684, 0.8875, 0.4588], ["O", 0.6843, 0.215, 0.6592], ["Zr", 0.6377, 0.1406, 0.5326], ["Zr", 0.1413, 0.1066, 0.5292], ["O", 0.0104, 0.1128, 0.6604], ["O", 0.5468, 0.5387, 0.4943], ["O", 0.4753, 0.0387, 0.8159], ["Zr", 0.465, 0.3608, 0.7821], ["O", 0.8366, 0.2587, 0.8239], ["O", 0.8491, 0.2416, 0.5935], ["O", 0.0981, 0.1802, 0.5844], ["O", 0.4317, 0.4959, 0.8805], ["O", 0.6481, 0.6439, 0.8868], ["O", 0.9964, 0.0306, 0.8863], ["Hf", 0.8102, 0.9789, 0.8927], ["O", 0.3832, 0.3838, 0.463], ["O", 0.3741, 0.8476, 0.9793], ["O", 0.4339, 0.7988, 0.7396], ["O", 0.9959, 0.6241, 0.6232], ["O", 0.4794, 0.768, 0.822], ["O", 0.2101, 0.5124, 0.865], ["O", 0.396, 0.7266, 0.8972], ["Hf", 0.0649, 0.9045, 0.8412], ["O", 0.4721, 0.0073, 0.6393], ["O", 0.4965, 0.6235, 0.5828], ["Hf", 0.8126, 0.6854, 0.9188], ["O", 0.5283, 0.0554, 0.4911], ["O", 0.6113, 0.4488, 0.6511], ["Hf", 0.0567, 0.5923, 0.851], ["O", 0.4796, 0.8615, 0.5603], ["Hf", 0.0868, 0.6088, 0.5393], ["O", 0.2296, 0.0129, 0.9518], ["Zr", 0.0126, 0.3396, 0.6074], ["O", 0.9223, 0.735, 0.9665], ["Hf", 0.4986, 0.1112, 0.8719], ["Zr", 0.5159, 0.1462, 0.679], ["O", 0.6526, 0.4133, 0.7839], ["Zr", 0.3557, 0.6245, 0.7343], ["O", 0.737, 0.5054, 0.5657], ["Hf", 0.3776, 0.892, 0.6853], ["O", 0.3329, 0.1913, 0.9015], ["O", 0.7675, 0.5267, 0.7229], ["O", 0.2765, 0.8376, 0.6276], ["O", 0.0247, 0.1452, 0.7859], ["O", 0.9689, 0.7334, 0.5481], ["Zr", 0.7933, 0.427, 0.8388], ["O", 0.7402, 0.5463, 0.9568], ["O", 0.2813, 0.3392, 0.8061], ["O", 0.238, 0.2106, 0.4937], ["O", 0.6742, 0.0888, 0.8779], ["O", 0.8945, 0.9617, 0.8153], ["O", 0.7102, 0.8423, 0.9208], ["Zr", 0.5971, 0.8926, 0.608], ["Hf", 0.1024, 0.302, 0.8029], ["Zr", 0.083, 0.0706, 0.7272], ["O", 0.7766, 0.6069, 0.8108], ["O", 0.4544, 0.9513, 0.9005], ["O", 0.9034, 0.8038, 0.8743], ["Zr", 0.835, 0.0915, 0.6305], ["O", 0.6977, 0.0044, 0.7567], ["O", 0.7288, 0.9591, 0.6579], ["O", 0.1195, 0.9216, 0.7716], ["O", 0.5147, 0.7811, 0.6551], ["O", 0.3702, 0.8893, 0.4675], ["Hf", 0.0966, 0.7474, 0.7513], ["O", 0.2291, 0.7312, 0.5069], ["O", 0.5157, 0.353, 0.9566], ["Hf", 0.8989, 0.7819, 0.604]]}, "structure_after_r2scan": {"lattice_angstrom": [[11.106, 0.0, 0.0], [0.0, 11.106, 0.0], [0.0, 0.0, 31.094]], "sites_fractional": [["Si", 0.9679, 0.9785, 0.4451], ["Ge", 0.2739, 0.2728, 0.4432], ["Si", 0.9851, 0.4829, 0.4417], ["Ge", 0.2616, 0.7706, 0.4507], ["Si", 0.4701, 0.9814, 0.4478], ["Ge", 0.7813, 0.2778, 0.4436], ["Si", 0.4805, 0.4809, 0.4505], ["Ge", 0.7592, 0.7717, 0.4446], ["Si", 0.1222, 0.3738, 0.4004], ["Ge", 0.3802, 0.1241, 0.4009], ["Si", 0.1155, 0.8736, 0.4046], ["Ge", 0.3793, 0.626, 0.4061], ["Si", 0.6206, 0.3786, 0.4048], ["Ge", 0.8808, 0.1269, 0.4001], ["Si", 0.6126, 0.8778, 0.4032], ["Ge", 0.8754, 0.6269, 0.4016], ["Si", 0.0055, 0.2484, 0.3557], ["Ge", 0.2431, 0.9992, 0.3583], ["Si", 0.0026, 0.7485, 0.3573], ["Ge", 0.2487, 0.5042, 0.3582], ["Si", 0.5065, 0.2504, 0.3576], ["Ge", 0.7427, 0.0014, 0.3579], ["Si", 0.5006, 0.7484, 0.358], ["Ge", 0.7441, 0.5014, 0.3577], ["Si", 0.1223, 0.125, 0.3125], ["Ge", 0.3778, 0.375, 0.3125], ["Si", 0.1223, 0.625, 0.3125], ["Ge", 0.3778, 0.875, 0.3125], ["Si", 0.6223, 0.125, 0.3125], ["Ge", 0.8778, 0.375, 0.3125], ["Si", 0.6223, 0.625, 0.3125], ["Ge", 0.8778, 0.875, 0.3125], ["Si", 0.0027, 0.0, 0.2679], ["Ge", 0.2472, 0.25, 0.2679], ["Si", 0.0027, 0.5, 0.2679], ["Ge", 0.2472, 0.75, 0.2679], ["Si", 0.5027, 0.0, 0.2679], ["Ge", 0.7472, 0.25, 0.2679], ["Si", 0.5027, 0.5, 0.2679], ["Ge", 0.7472, 0.75, 0.2679], ["Si", 0.1223, 0.375, 0.2232], ["Ge", 0.3778, 0.125, 0.2232], ["Si", 0.1223, 0.875, 0.2232], ["Ge", 0.3778, 0.625, 0.2232], ["Si", 0.6223, 0.375, 0.2232], ["Ge", 0.8778, 0.125, 0.2232], ["Si", 0.6223, 0.875, 0.2232], ["Ge", 0.8778, 0.625, 0.2232], ["Si", 0.0027, 0.25, 0.1786], ["Ge", 0.2472, 0.0, 0.1786], ["Si", 0.0027, 0.75, 0.1786], ["Ge", 0.2472, 0.5, 0.1786], ["Si", 0.5027, 0.25, 0.1786], ["Ge", 0.7472, 0.0, 0.1786], ["Si", 0.5027, 0.75, 0.1786], ["Ge", 0.7472, 0.5, 0.1786], ["Si", 0.1223, 0.125, 0.1339], ["Ge", 0.3778, 0.375, 0.1339], ["Si", 0.1223, 0.625, 0.1339], ["Ge", 0.3778, 0.875, 0.1339], ["Si", 0.6223, 0.125, 0.1339], ["Ge", 0.8778, 0.375, 0.1339], ["Si", 0.6223, 0.625, 0.1339], ["Ge", 0.8778, 0.875, 0.1339], ["Si", 0.9993, 0.0039, 0.0889], ["Ge", 0.2519, 0.2435, 0.0877], ["Si", 0.0148, 0.487, 0.0932], ["Ge", 0.2422, 0.7508, 0.0895], ["Si", 0.507, 0.9991, 0.0864], ["Ge", 0.7502, 0.2484, 0.0909], ["Si", 0.4986, 0.5042, 0.0888], ["Ge", 0.752, 0.7522, 0.0845], ["Si", 0.1255, 0.3687, 0.0452], ["Ge", 0.3913, 0.1343, 0.0394], ["Si", 0.1138, 0.8762, 0.0441], ["Ge", 0.3577, 0.6149, 0.0447], ["Si", 0.6284, 0.3776, 0.0481], ["Ge", 0.8783, 0.1298, 0.0438], ["Si", 0.6163, 0.8703, 0.0364], ["Ge", 0.901, 0.6068, 0.047], ["Si", 0.9878, 0.2677, 0.9992], ["Ge", 0.2728, 0.9747, 0.0047], ["Si", 0.037, 0.7568, 0.9856], ["Ge", 0.2024, 0.5175, 0.9952], ["Si", 0.535, 0.2571, 0.9967], ["Ge", 0.7286, 0.0338, 0.9982], ["Si", 0.4655, 0.7457, 0.9988], ["Ge", 0.7837, 0.4701, 0.0043], ["Zr", 0.6898, 0.3666, 0.6017], ["Zr", 0.5241, 0.9063, 0.7792], ["Hf", 0.2642, 0.8543, 0.913], ["O", 0.6842, 0.0347, 0.5803], ["Zr", 0.7724, 0.8779, 0.7126], ["O", 0.7041, 0.766, 0.5854], ["O", 0.1388, 0.2473, 0.7313], ["O", 0.6613, 0.864, 0.835], ["O", 0.5152, 0.5886, 0.7117], ["O", 0.6198, 0.1473, 0.9801], ["O", 0.8951, 0.5534, 0.8842], ["O", 0.3557, 0.2375, 0.6624], ["O", 0.5332, 0.2725, 0.7285], ["Hf", 0.1303, 0.1217, 0.9085], ["Hf", 0.6202, 0.6351, 0.5393], ["Hf", 0.5459, 0.8022, 0.8825], ["Zr", 0.4831, 0.5971, 0.6436], ["O", 0.2009, 0.6488, 0.5839], ["O", 0.1989, 0.0033, 0.6841], ["O", 0.0499, 0.6234, 0.0097], ["Zr", 0.3037, 0.3435, 0.8689], ["O", 0.443, 0.547, 0.7909], ["Zr", 0.8849, 0.5783, 0.6795], ["O", 0.997, 0.7245, 0.81], ["Zr", 0.8081, 0.7814, 0.8073], ["O", 0.4608, 0.2747, 0.8386], ["O", 0.8957, 0.0085, 0.7255], ["O", 0.3107, 0.5743, 0.6647], ["Zr", 0.6988, 0.3476, 0.7078], ["O", 0.5755, 0.2724, 0.566], ["O", 0.7494, 0.2093, 0.494], ["O", 0.8127, 0.2441, 0.7338], ["O", 0.7029, 0.7275, 0.4947], ["O", 0.0633, 0.5569, 0.4765], ["Hf", 0.1489, 0.6769, 0.6468], ["Zr", 0.8208, 0.1147, 0.7817], ["Zr", 0.6217, 0.5914, 0.765], ["O", 0.0222, 0.0425, 0.488], ["O", 0.037, 0.828, 0.6453], ["O", 0.2163, 0.6465, 0.7831], ["O", 0.221, 0.7584, 0.705], ["O", 0.451, 0.017, 0.7221], ["Zr", 0.3318, 0.6348, 0.8434], ["O", 0.3285, 0.4307, 0.7326], ["O", 0.669, 0.4038, 0.8836], ["O", 0.897, 0.7717, 0.7431], ["O", 0.5152, 0.6589, 0.9611], ["O", 0.8429, 0.4131, 0.6508], ["Zr", 0.2364, 0.3421, 0.6885], ["O", 0.1956, 0.9596, 0.5632], ["O", 0.8851, 0.3616, 0.9816], ["O", 0.1332, 0.7719, 0.9476], ["O", 0.1136, 0.3997, 0.6479], ["Hf", 0.5606, 0.5016, 0.9229], ["Zr", 0.3063, 0.8007, 0.5632], ["O", 0.0584, 0.2094, 0.9584], ["O", 0.8874, 0.3894, 0.4622], ["O", 0.803, 0.7346, 0.6647], ["O", 0.9215, 0.9621, 0.5976], ["O", 0.8156, 0.0267, 0.951], ["O", 0.0289, 0.444, 0.5584], ["O", 0.6682, 0.7717, 0.7561], ["O", 0.9919, 0.4506, 0.8111], ["O", 0.1652, 0.7499, 0.8625], ["Zr", 0.1052, 0.9857, 0.6252], ["O", 0.12, 0.2588, 0.8629], ["O", 0.0515, 0.6078, 0.7044], ["O", 0.1971, 0.9772, 0.8685], ["O", 0.8626, 0.8886, 0.4606], ["O", 0.6676, 0.2148, 0.6571], ["Zr", 0.6297, 0.138, 0.5306], ["Zr", 0.138, 0.1046, 0.5289], ["O", 0.9938, 0.1078, 0.6597], ["O", 0.5341, 0.5403, 0.4936], ["O", 0.4549, 0.0323, 0.8153], ["Zr", 0.4519, 0.3571, 0.7803], ["O", 0.8202, 0.2543, 0.8231], ["O", 0.8342, 0.2423, 0.5926], ["O", 0.0847, 0.1784, 0.5838], ["O", 0.4176, 0.4902, 0.88], ["O", 0.6355, 0.6413, 0.8869], ["O", 0.9835, 0.0266, 0.8859], ["Hf", 0.7948, 0.9776, 0.8916], ["O", 0.3775, 0.383, 0.4632], ["O", 0.3644, 0.8472, 0.9797], ["O", 0.4181, 0.7959, 0.7394], ["O", 0.9773, 0.6195, 0.6232], ["O", 0.4589, 0.7668, 0.8226], ["O", 0.1957, 0.5057, 0.8627], ["O", 0.3788, 0.7202, 0.8972], ["Hf", 0.0506, 0.9015, 0.8406], ["O", 0.4551, 0.0054, 0.6392], ["O", 0.4714, 0.6408, 0.5805], ["Hf", 0.7974, 0.6859, 0.9192], ["O", 0.5259, 0.0543, 0.4883], ["O", 0.59, 0.45, 0.6473], ["Hf", 0.0421, 0.5893, 0.8511], ["O", 0.4667, 0.8743, 0.5597], ["Hf", 0.0771, 0.608, 0.5372], ["O", 0.2154, 0.0064, 0.9515], ["Zr", 0.9982, 0.3373, 0.6049], ["O", 0.9002, 0.7513, 0.9675], ["Hf", 0.4807, 0.1052, 0.871], ["Zr", 0.4997, 0.1441, 0.6784], ["O", 0.6381, 0.4109, 0.784], ["Zr", 0.3406, 0.6216, 0.7336], ["O", 0.7168, 0.5079, 0.5651], ["Hf", 0.3624, 0.8898, 0.685], ["O", 0.3196, 0.1878, 0.9008], ["O", 0.7511, 0.5234, 0.7216], ["O", 0.2638, 0.8312, 0.6277], ["O", 0.0107, 0.1415, 0.7853], ["O", 0.9554, 0.7279, 0.5474], ["Zr", 0.7789, 0.424, 0.8377], ["O", 0.729, 0.5427, 0.9567], ["O", 0.2666, 0.3344, 0.8037], ["O", 0.2368, 0.2075, 0.4942], ["O", 0.6561, 0.0835, 0.876], ["O", 0.8777, 0.9593, 0.816], ["O", 0.6938, 0.8429, 0.9201], ["Zr", 0.5823, 0.8926, 0.6078], ["Hf", 0.0873, 0.299, 0.8015], ["Zr", 0.0664, 0.0709, 0.7255], ["O", 0.7608, 0.6039, 0.81], ["O", 0.4377, 0.9463, 0.9002], ["O", 0.8863, 0.8014, 0.8739], ["Zr", 0.8186, 0.0889, 0.6281], ["O", 0.6827, 0.0002, 0.7572], ["O", 0.7117, 0.9628, 0.6585], ["O", 0.1037, 0.918, 0.7715], ["O", 0.5001, 0.7798, 0.6551], ["O", 0.3652, 0.8908, 0.4664], ["Hf", 0.0814, 0.7449, 0.7511], ["O", 0.2241, 0.7318, 0.5068], ["O", 0.5033, 0.3535, 0.9586], ["Hf", 0.884, 0.7781, 0.6024]]}, "definitions": "The barrier for holes is the channel's valence edge less the insulator's, and that for electrons is the insulator's conduction edge less the channel's. By our own rule, the glass's valence edge passes over one filled level for every 20 anions, which in oxides usually puts it 0.2 to 0.7 eV under the highest, and with nitrogen can put it further. Its conduction edge passes over up to as many empty levels that are spread over fewer than ten atoms.", "run_times": ["r²SCAN and HSE06 on the channel's crystal in our DFT code (8 atoms): 40 s on 16 vCPUs (AMD EPYC).", "melt, quench and vibrations of the glass with PET-MAD, 6 runs (99 atoms): 1,718 to 1,877 s each on 4 vCPUs (AMD EPYC).", "r²SCAN relaxation of the glass in our DFT code, 6 runs (99 atoms): 141 to 843 s each on 16 vCPUs (AMD EPYC, Intel Xeon).", "levels of the glass in our DFT code, once with HSE06 and twice with dielectric-dependent PBE0, 6 runs (99 atoms): 269 to 452 s each on 16 vCPUs (AMD EPYC).", "melt and quench of the insulator on the channel with PET-MAD, 10 runs (224 atoms): 960 to 1,468 s each on 16 vCPUs (AMD EPYC).", "r²SCAN relaxation of the stack in our DFT code, 10 runs (224 atoms): 193 to 533 s each on 16 vCPUs (AMD EPYC, Intel Xeon)."]}